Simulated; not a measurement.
{"formula": "CaZn3Ge2", "space_group": "C2/m", "property": "orbital make-up of the electronic states", "method": {"name": "r²SCAN, with Löwdin's projections of the states", "program": "our DFT code", "known_error": "In our tests on 61 crystals, our DFT code and VASP agreed within 0.05 eV on a centre and 1 point on a share nine times in ten, but another choice of orbitals often changes a share by 10 to 60% of itself, and typically moves a centre by 0.1 eV, or by 0.3 for an early metal's d and 0.7 for a metal's p."}, "notes": ["Our DFT code projects the states on free atoms' orbitals, made orthogonal by Löwdin's method, and our own script averages over energy, so counts and shares are approximate.", "A shell's centre is the mean energy of the middle 80% of its filled states, over all its element's atoms, and its marks are the means around their 10% and 90% points. Its count includes its share of the bonds, so a formally empty shell has one too.", "In our tests against measurement (in arXiv:1505.05245 and arXiv:2007.11150), r²SCAN put the d states of Zn and Cd 1.6 to 3.2 eV too high.", "Energies are from the Fermi level, and states are counted down to −17 eV. A shell may have gaps between its marks, so its centre is a mean and needn't be a level. Weight in a distant band can pull a mark far out, and the centre too.", "Densities of states are of both spins, and are converged to about 5%, except beside narrow peaks and in dips. Those at the Fermi level are averaged over about 0.1 eV, so beside a steep edge they take in its tail.", "The empty d shell of Ca is projected on for the shares, and not for the counts.", "The d shell of Ca is wide enough to take in part of the neighbours' states, so its weight at the Fermi level can be too high."], "caution": "Some of these results are doubtful; see the notes after them.", "values": {"filled_shells": {"Zn 3d": {"electrons_per_atom": 10.0, "centre_eV": -8.04, "lower_mark_eV": -8.5, "upper_mark_eV": -7.6}, "Ge 4s": {"electrons_per_atom": 1.7, "centre_eV": -9.05, "lower_mark_eV": -11.2, "upper_mark_eV": -3.9}, "Ge 4p": {"electrons_per_atom": 4.0, "centre_eV": -3.31, "lower_mark_eV": -7.1, "upper_mark_eV": -1.0}}, "states_at_the_fermi_level_per_eV_per_atom": 0.19, "mean_states_per_eV_per_atom_in_ranges_from_the_fermi_level": {"−1.5 to 0 eV": 0.25, "−0.3 to 0 eV": 0.21, "0 to 0.3 eV": 0.17, "0 to 1.5 eV": 0.31}, "shares_at_the_fermi_level_percent": {"Ge 4p": 38, "Ca 3d": 13, "Ge 4s": 7, "Zn 3d": 2, "the rest": 40}, "states_at_the_fermi_level_per_eV_per_atom_of_its_element": {"Ca 3d": 0.15, "Zn 3d": 0.008, "Ge 4s": 0.04, "Ge 4p": 0.22}}, "structure": {"cell": {"a": 16.056, "b": 4.072, "c": 7.543, "beta": 114.91}, "sites": [["Ca", "4i", 0.1427, 0, 0.0565], ["Zn", "4i", 0.0474, 0, 0.3997], ["Zn", "4i", 0.3177, 0, 0.5554], ["Zn", "4i", 0.4005, 0, 0.3204], ["Ge", "4i", 0.2063, 0, 0.7086], ["Ge", "4i", 0.4857, 0, 0.8221]], "relaxed_in": "r²SCAN", "starting_structure": "a calculated one from the Alexandria database"}, "ground_state": {"method": "r²SCAN", "program": "our DFT code", "energy_above_hull_meV_per_atom": 82, "magnetic_order": "none"}, "notes_on_the_results": {"notes": ["Within 1.5 eV of the Fermi level the density of states, per eV and atom and averaged over about 0.1 eV, is highest (0.44) at the upper end of that range. Within 1.5 eV of the Fermi level it is lowest (0.17) at +0.20 eV.", "The rest of the states lies in shells that aren't named, such as most elements' outer s, or in no orbital, as between the atoms. At the Fermi level it is so large that the named shells are a poor description. Most metals' empty p shells aren't projected on, so their neighbours' counts and shares take in part of that weight."]}, "run_times": {"this_property": ["Our DFT code, r²SCAN single point with density of states, 2 runs (12 atoms, 405 k-points, 2,890-point k-mesh for the density of states): 61 to 69 s each on 16 vCPUs (AMD EPYC).", "Of these, the runs added for the analysis of the shells (methods run: r²SCAN) used 18 vCPU-minutes.", "Of these, the runs added for the analysis of the Fermi level (methods run: r²SCAN) used 16 vCPU-minutes.", "A calculation may also rest on runs that weren't added for it."]}}